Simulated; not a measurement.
{"formula": "BaRh2B2", "space_group": "Fddd", "property": "plasma frequency and Fermi velocity", "method": {"name": "r²SCAN", "program": "The DFT code and BoltzTraP2 26.3.1", "known_error": "In our tests on 28 metals, its plasma frequencies missed the measured ones by 13% in the median and were mostly too high, most of all in the magnets Fe and FeSn, at 1.7 and 2.6 times the measured."}, "notes": ["BoltzTraP2 interpolated the bands from 1544 irreducible k-points. The sums over the Fermi surface are at 300 K, without spin–orbit coupling. The plasma frequency is Drude's, unscreened. All electrons are taken to have one mean free path λ, which isn't calculated. Correlations that make electrons heavier are left out."], "structure": {"origin_choice": 2, "cell": {"a": 6.208, "b": 9.519, "c": 10.827}, "sites": [["Ba", "8a", 0.125, 0.125, 0.125], ["Rh", "16g", 0.125, 0.125, 0.4938], ["B", "16f", 0.125, 0.4586, 0.125]], "relaxed_in": "r²SCAN", "starting_structure": "a calculated one from the Open Quantum Materials Database"}, "values": {"plasma_frequency_eV": 2.41, "rms_fermi_velocity_1e5_m_per_s": 3.88, "resistivity_times_mean_free_path_1e-16_ohm_m2": 34.3, "lowest_plasma_frequency_eV": 2.19, "highest_plasma_frequency_eV": 2.68, "resistivity_times_mean_free_path_along_best_axis_1e-16_ohm_m2": 29.4, "resistivity_times_mean_free_path_along_worst_axis_1e-16_ohm_m2": 42.7}, "ground_state": {"method": "r²SCAN", "program": "dft", "energy_above_hull_meV_per_atom": 47, "magnetic_order": "none"}, "notes_on_the_results": {"notes": ["The plasma frequency is 2.68 eV along a, 2.35 along b and 2.19 along c, with a root mean square of 2.41. On their own k-mesh, these sums have 0.24 states per eV and atom at the Fermi level.", "The resistivity times λ is 29.4 × 10⁻¹⁶ Ω m² along a, 33.2 along b and 42.7 along c, with a harmonic mean of 34.3.", "The remaining notes are on the crystal's structure and ground state.", "The crystal lies 47 meV per atom above another structure of this formula, a measured one (COD 7209430) in space group I4/mmm."]}, "run_times": {"this_property": ["r²SCAN single point with band energies, 7 runs (10 atoms, 256 k-points): from 7 s (bands at 95 k-points) to 24 s (bands at 1,544 k-points) on 16 vCPUs (AMD EPYC), summing to 99 s.", "BoltzTraP2, band interpolation and Boltzmann transport, 4 runs (10 atoms, 5 bands): from 2 s (95 irreducible k-points) to 11 s (1,544 irreducible k-points) on 4 vCPUs (Intel Xeon), summing to 20 s.", "Together these used 28 vCPU-minutes."]}}